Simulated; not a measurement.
{"formula": "Bi2ZnB2O7", "space_group": "Pba2", "property": "relaxed structure and ground state", "method": {"name": "vdW-DF3-opt2", "program": "VASP 6.6.1", "in_general": "The crystal is relaxed with density functional theory in VASP, a plane-wave PAW code, using vdW-DF3-opt2, a nonlocal van der Waals functional, with spin. DFT starts from a learned potential's guess (PET-MAD or PET-OMat) where that lies near the starting structure, and from the starting structure too where the guess goes far. A few collinear magnetic orders are tried wherever a moment survives, and the relaxation keeps the starting symmetry unless such an order lowers it. All this is at 0 K, for perfectly ordered crystals, without zero-point energy, spin–orbit coupling or a Hubbard U. VASP gives the energies, forces and stresses, and our own optimiser moves the atoms and the cell, with the stress corrected for the finite cutoff.", "caveats": ["Spin–orbit coupling, which is left out, may narrow this gap. In our tests on 266 insulators with bismuth, pooled over methods from PBE and r²SCAN to hybrids and G₀W₀, it took 0.45 eV off the gap in the median, and up to 1.7."]}, "structure": {"cell": {"a": 10.845, "b": 10.979, "c": 4.918}, "sites": [["Bi", "4c", 0.0132, 0.1852, 0], ["Bi", "4c", 0.1784, 0.5284, -0.0029], ["Zn", "4c", 0.241, 0.2571, 0.5103], ["B", "4c", 0.0139, 0.6277, 0.4538], ["B", "4c", 0.1161, 0.9783, 0.5009], ["O", "2a", 0, 0, 0.6264], ["O", "2b", 0, 0.5, 0.3598], ["O", "4c", 0.0194, 0.6396, 0.7504], ["O", "4c", 0.0879, 0.2983, 0.3294], ["O", "4c", 0.1289, 0.6741, 0.3111], ["O", "4c", 0.1343, 0.0177, 0.2426], ["O", "4c", 0.1972, 0.9133, 0.6535], ["O", "4c", 0.1996, 0.1717, 0.8416]], "relaxed_in": "vdW-DF3-opt2", "starting_structure": "a measured one from the Crystallography Open Database", "before_relaxation": {"space_group": "Pba2", "cell": {"a": 10.823, "b": 11.016, "c": 4.884}, "sites": [["Bi", "4c", 0.0155, 0.1881, 0], ["Bi", "4c", 0.1813, 0.5331, 0.002], ["Zn", "4c", 0.2403, 0.2593, 0.5101], ["B", "4c", 0.0143, 0.626, 0.4534], ["B", "4c", 0.1162, 0.9792, 0.4934], ["O", "2a", 0, 0, 0.6204], ["O", "2b", 0, 0.5, 0.3654], ["O", "4c", 0.0214, 0.6423, 0.7556], ["O", "4c", 0.0863, 0.3003, 0.3263], ["O", "4c", 0.1303, 0.672, 0.3135], ["O", "4c", 0.1362, 0.0229, 0.2442], ["O", "4c", 0.1957, 0.912, 0.6478], ["O", "4c", 0.1997, 0.1749, 0.8457]]}}, "values": {"volume_Å3_per_atom": 12.2, "density_g_per_cm3": 7.0, "formation_energy_eV_per_atom": -1.943, "band_gap_eV": 2.45, "least_direct_gap_eV": 2.62, "magnetic_order": "none"}, "measured": ["Measured at an unlisted temperature: a = 10.823 Å, b = 11.016 Å and c = 4.884 Å (Li et al., Crystal Growth & Design, 2009; COD 4509555). The relaxed volume is 0.6% larger. In the measured cell, the relaxed fractional coordinates put every atom within 0.07 Å of its measured place."], "notes_on_the_results": {"notes": ["Relaxed Bi₂ZnB₂O₇: space group Pba2, 48 atoms in the primitive cell, 12.20 Å³ per atom, 7.00 g/cm³", "Neighbours: Bi1 has 8 O at 2.17 to 3.05 Å [2 more O at 3.62 to 3.69 Å]. Bi2 has 6 O at 2.19 to 2.65 Å [2 more O at 3.08 to 3.16 Å]. Zn has 4 O (1 at 1.93, 2 at 1.94 and 1 at 1.97 Å) [ZnO₄ tetrahedron, angles 102 to 120°]. B1 has 4 O at 1.47 to 1.52 Å. B2 has 3 O (2 at 1.36 and 1 at 1.42 Å). O1 and O2 have 2 B at 1.42 to 1.48 Å (129 to 144° apart) and 2 Bi at 2.65 to 2.74 Å. O3 has 1 B at 1.47 Å and 2 Bi at 2.31 and 2.44 Å. O4 has 1 B at 1.50 Å, 1 Zn at 1.94 Å (B–O–Zn 125°) and 1 Bi at 2.20 Å. O5 has 1 B at 1.52 Å, 1 Zn at 1.94 Å (B–O–Zn 121°) and 2 Bi at 2.29 and 2.67 Å. O6 has 1 B at 1.36 Å and 3 Bi (1 at 2.37, 1 at 2.56 and 1 at 2.99 Å). O7 has 1 B at 1.36 Å, 1 Zn at 1.97 Å (B–O–Zn 119°) and 1 Bi at 2.50 Å. O8 has 1 Zn at 1.93 Å and 2 Bi at 2.17 and 2.19 Å. The shortest Bi–B distance is 3.05 Å, Bi–Zn 3.54 Å and Bi–Bi 3.76 Å.", "Formation energy: −1.943 eV per atom, from rhombohedral Bi (space group R-3m), hcp Zn (space group P6_3/mmc), α-rhombohedral B (space group R-3m) and O₂ molecules.", "Magnetism: no moments survive from a start with parallel spins.", "Band gap (vdW-DF3-opt2): 2.45 eV, indirect, from a point near k = (0.22, 0, 0) to the zone-boundary point k = (0, 0, 0.5). The least direct gap is 2.62 eV, at the zone-boundary point k = (0, 0, 0.5). Spin–orbit coupling, which is left out, may narrow this gap. In our tests on 266 insulators with bismuth, pooled over methods from PBE and r²SCAN to hybrids and G₀W₀, it took 0.45 eV off the gap in the median, and up to 1.7. Here k is in the reciprocal axes of the conventional cell."]}, "run_times": {"this_calculation": ["The learned potential PET-MAD, first guess at the structure, which DFT may not use (48 atoms): 22 s on 4 vCPUs (AMD EPYC).", "VASP, vdW-DF3-opt2 single point, 2 runs (48 atoms): 3.4 min (8 k-points, spin-polarised, light settings) and 9.9 min (32 k-points) on 32 vCPUs (AMD EPYC).", "The learned potential PET-OMat, finite-difference Hessian to precondition DFT's relaxation (48 atoms): 17 s on 4 vCPUs (AMD EPYC).", "VASP, vdW-DF3-opt2 relaxation (48 atoms, 8 k-points, 4 steps): 13 min on 32 vCPUs (AMD EPYC).", "VASP, vdW-DF3-opt2 single point with band energies (48 atoms, 24 k-points, bands at 73 k-points): 26 min on 32 vCPUs (Intel Xeon).", "Together these used 28 vCPU-hours."]}}